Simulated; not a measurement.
{"material": "Ca5Ge3", "space_group": "I4/mcm (140)", "method": "Plane-wave PAW DFT in our DFT code, on a perfect, fully ordered crystal, which may really be disordered, or stable only at another pressure or temperature. The main method, r²SCAN, relaxed it at 0 K within its space group, and searched its primitive cell for a lower electronic or magnetic state. Its Fermi surface is in r²SCAN, PBEsol, LAK (the meta-GGA of Lebeda, Aschebrock and Kümmel), HSE06 and r²SCAN with spin–orbit coupling, all from that structure and any moments, with no further search. Spin–orbit coupling is left out unless it's named. The interpolated bands were cut into sheets at a row of energies, for a thermal mean at 295 K, and Chambers's formula was summed over the electrons' semiclassical orbits on them, without magnetic breakdown. Except in any section on phonons, the scattering isn't calculated. Every state is assumed to have either the same mean free path λ or the same relaxation time, whose size then cancels from the weak-field Hall coefficient. In PBEsol the sheets are the program's coarser ones, since the run with the usual ones failed. The Hall tensors for assumed scattering in PBEsol, at 295 K, and any bands' parts of them, come instead from further runs, in which our own code summed the weak-field limit of Chambers's formula over the sheets' triangles, with no orbits. Those sheets were cut at the usual accuracy.", "definitions": "The Hall tensor R is that of E = (R B) × J, and is negative for electrons. Its mean is a third of its trace. The Hall density is 1/|eR|, from that mean, and counts the carriers only for a single round pocket. ρλ is the resistivity times an equal path, and its mean is that of the mean conductivity. The Hall mobility is the size of the mean R over the mean resistivity, so in an anisotropic metal it mixes directions. It's left out where the anisotropy is extreme, or puts it above the mobility for every choice of axes. The ballistic conductance is per area of the named plane. x lies along a, y in the plane of a and b, and z at right angles to both.", "tests": "Our tests, as shares of a Hall tensor's largest component (or of 0.5e-10 m³/C, if that is more), for assumed scattering: in the main method, finer meshes and sheets moved about 4,000 metals' tensors at 0 K by a median 0.3%, about one in 100 by over 10%, and the worst by 56%. Our own sum over the triangles stands in for the orbits where the usual sheets failed, where ρλ differs over tenfold between directions, or where the tensors at 0 and 295 K lie very far apart. In PBEsol, VASP with BoltzTraP2 repeated 131 cells of up to 8 atoms within a median 2.5% for equal paths and 5% for equal times, though a tenth were over about 20% off, and the worst 73%. The finer settings moved the mean transverse magnetoresistance at 100 T nm by a median 0.3% of itself and up to 20%, where it's over 0.001%. HSE06's k-mesh is twice as coarse as the others', and neither it nor the phonons' meshes were tested.", "lab_check": "Our Hall coefficients missed their lab check, which was fixed beforehand for equal paths. In 15 nonmagnetic compounds at room temperature, two of them silicides and none an aluminide, the main method's differed from the measured ones by a median 59%, with one sign wrong, and 5 of 14 elements' signs were wrong too. For equal times the compounds' differed by 57%, with no sign wrong. With the phonons' own scattering they differed by 39%, with no sign wrong, in the 14 that gave a value. Most of the measurements are of films or were read off figures, and three doubtful ones were left out. Other studies of three of our worst misses, which we looked for only afterwards, differ from those used by up to tenfold and lie nearer to ours, so these figures may overstate our errors up to twofold.", "series": ["The Ca–Ge system: Hall coefficients", "Crystals in I4/mcm with 2+4 Ge and 2+8 X in the primitive cell: Hall coefficients", "Crystals in I4/mcm with 2+8 Ca and 2+4 X in the primitive cell: Hall coefficients"], "doubts": ["Some of these results are doubtful; see the notes after them."], "with_the_phonons'_scattering": "Its phonons weren't calculated, so its stability is unchecked too.", "Hall_coefficient_at_295_K_for_assumed_scattering_1e-10_m3_C": {"r²SCAN": {"equal_mean_free_paths": {"field along a": 31.2, "field along c": -93.9, "mean": -10.5}, "equal_relaxation_times": {"field along a": -185.0, "field along c": -274.0, "mean": -215.0}}, "PBEsol": {"equal_mean_free_paths": {"field along a": 29.7, "field along c": -43.4, "mean": 5.34}, "equal_relaxation_times": {"field along a": -57.8, "field along c": -126.0, "mean": -80.4}}, "LAK": {"equal_mean_free_paths": {"field along a": 33.0, "field along c": -111.0, "mean": -14.9}, "equal_relaxation_times": {"field along a": -208.0, "field along c": -316.0, "mean": -244.0}}, "HSE06": {"equal_mean_free_paths": {"field along a": 45.0, "field along c": -127.0, "mean": -12.5}, "equal_relaxation_times": {"field along a": -276.0, "field along c": -403.0, "mean": -319.0}}, "r²SCAN with spin–orbit coupling": {"equal_mean_free_paths": {"field along a": 24.5, "field along c": -93.8, "mean": -14.9}, "equal_relaxation_times": {"field along a": -189.0, "field along c": -274.0, "mean": -217.0}}}, "its_mean_for_equal_paths": {"sign": "The methods disagree on its sign.", "range_across_methods_1e-10_m3_C": 20.2, "as_percent_of_their_mean_size": 170.0, "equal_times_give_the_opposite_sign_in": ["PBEsol"]}, "from_that_mean": {"r²SCAN": {"sign": "as of electrons", "Hall_density_1e22_per_cm3": 0.596, "Hall_density_per_atom": 0.163, "Hall_mobility_for_each_nm_of_path_cm2_V_s": 0.596}, "LAK": {"sign": "as of electrons", "Hall_density_1e22_per_cm3": 0.418, "Hall_density_per_atom": 0.114, "Hall_mobility_for_each_nm_of_path_cm2_V_s": 0.769}, "r²SCAN with spin–orbit coupling": {"sign": "as of electrons", "Hall_density_1e22_per_cm3": 0.418, "Hall_density_per_atom": 0.114, "Hall_mobility_for_each_nm_of_path_cm2_V_s": 0.856}}, "by_band_in_r²SCAN_for_equal_paths": {"about": "The bands near the Fermi level, upwards in energy, but for those with next to no part. Two that a screw axis sticks together on a face of the zone count as one.", "bands": [{"percent_of_the_conductivity": 0.5, "part_of_the_mean_Hall_coefficient_1e-10_m3_C": 0.996}, {"percent_of_the_conductivity": 2.8, "part_of_the_mean_Hall_coefficient_1e-10_m3_C": 6.75}, {"percent_of_the_conductivity": 45.4, "part_of_the_mean_Hall_coefficient_1e-10_m3_C": 86.6}, {"percent_of_the_conductivity": 51.1, "part_of_the_mean_Hall_coefficient_1e-10_m3_C": -104.0}, {"percent_of_the_conductivity": 0.1, "part_of_the_mean_Hall_coefficient_1e-10_m3_C": -0.798}]}, "magnetoresistance": {"about": "The rise of the resistivity in a field, in % and to no finer than 0.001, for equal paths. It depends only on the field times the path. A mean is over fields and currents along x, y and z. These values have no lab check.", "transverse_mean": {"r²SCAN": {"100 T nm": 2.5, "1000 T nm": 120.0}, "PBEsol": {"100 T nm": 2.8, "1000 T nm": 93.0}, "LAK": {"100 T nm": 2.4, "1000 T nm": 120.0}, "HSE06": {"100 T nm": 2.6, "1000 T nm": 150.0}, "r²SCAN with spin–orbit coupling": {"100 T nm": 2.3, "1000 T nm": 110.0}}, "longitudinal_mean": {"r²SCAN": {"100 T nm": 0.58, "1000 T nm": 7.0}, "PBEsol": {"100 T nm": 0.87, "1000 T nm": 10.0}, "LAK": {"100 T nm": 0.49, "1000 T nm": 5.9}, "HSE06": {"100 T nm": 0.33, "1000 T nm": 3.7}, "r²SCAN with spin–orbit coupling": {"100 T nm": 0.46, "1000 T nm": 6.7}}, "in_r²SCAN_at_100_T_nm": {"field along x": {"current along x": 0.66, "current along y": 2.4, "current along z": 3.2}, "field along y": {"current along x": 2.4, "current along y": 0.66, "current along z": 3.2}, "field along z": {"current along x": 1.9, "current along y": 1.9, "current along z": 0.42}}}, "Fermi_surface": {"r²SCAN": {"rho_lambda_1e-16_ohm_m2": {"along a": 187.0, "along c": 157.0, "mean": 176.0}, "mean_speed_1e5_m_s": 2.35, "ballistic_conductance_1e15_S_m2": {"(001)": 0.0456, "(100)": 0.0405, "(110)": 0.0413, "(101)": 0.042, "(111)": 0.0419}}, "PBEsol": {"rho_lambda_1e-16_ohm_m2": {"along a": 109.0, "along c": 105.0, "mean": 108.0}, "mean_speed_1e5_m_s": 2.12, "ballistic_conductance_1e15_S_m2": {"(001)": 0.0701, "(100)": 0.0667, "(110)": 0.0703, "(101)": 0.069, "(111)": 0.0703}}, "LAK": {"rho_lambda_1e-16_ohm_m2": {"along a": 207.0, "along c": 173.0, "mean": 194.0}, "mean_speed_1e5_m_s": 2.36, "ballistic_conductance_1e15_S_m2": {"(001)": 0.0412, "(100)": 0.0366, "(110)": 0.0373, "(101)": 0.038, "(111)": 0.0379}}, "HSE06": {"rho_lambda_1e-16_ohm_m2": {"along a": 253.0, "along c": 187.0, "mean": 226.0}, "mean_speed_1e5_m_s": 2.75, "ballistic_conductance_1e15_S_m2": {"(001)": 0.0374, "(100)": 0.0306, "(110)": 0.0312, "(101)": 0.0323, "(111)": 0.0319}}, "r²SCAN with spin–orbit coupling": {"rho_lambda_1e-16_ohm_m2": {"along a": 186.0, "along c": 155.0, "mean": 174.0}, "mean_speed_1e5_m_s": 2.31, "ballistic_conductance_1e15_S_m2": {"(001)": 0.0459, "(100)": 0.0405, "(110)": 0.0415, "(101)": 0.0423, "(111)": 0.0422}}}, "at_0_K": {"Hall_coefficient_1e-10_m3_C": {"r²SCAN": {"equal_mean_free_paths": {"field along a": 106.0, "field along c": -57.6, "mean": 51.7}, "equal_relaxation_times": {"field along a": -180.0, "field along c": -323.0, "mean": -228.0}}, "PBEsol": {"equal_mean_free_paths": {"field along a": 53.4, "field along c": -30.0, "mean": 25.6}, "equal_relaxation_times": {"field along a": -18.1, "field along c": -138.0, "mean": -57.9}}, "LAK": {"equal_mean_free_paths": {"field along a": 125.0, "field along c": -63.3, "mean": 62.5}, "equal_relaxation_times": {"field along a": -204.0, "field along c": -379.0, "mean": -263.0}}, "HSE06": {"equal_mean_free_paths": {"field along a": 144.0, "field along c": -65.6, "mean": 74.3}, "equal_relaxation_times": {"field along a": -301.0, "field along c": -478.0, "mean": -360.0}}, "r²SCAN with spin–orbit coupling": {"equal_mean_free_paths": {"field along a": 105.0, "field along c": -60.4, "mean": 49.6}, "equal_relaxation_times": {"field along a": -170.0, "field along c": -316.0, "mean": -219.0}}}, "largest_change_of_a_component_with_finer_meshes_and_sheets_in_r²SCAN": {"equal_mean_free_paths": {"1e-10_m3_C": 0.14, "percent_of_the_largest_component": 0.1}, "equal_relaxation_times": {"1e-10_m3_C": 0.1, "percent_of_the_largest_component": 0.0}}}, "copper_calculated_likewise": {"Hall_coefficient_at_295_K_1e-10_m3_C": {"with_the_phonons'_scattering": {"r²SCAN": -0.399, "PBEsol": -0.389, "RPBE": -0.477}, "equal_mean_free_paths": {"r²SCAN": -0.357, "PBEsol": -0.358, "LAK": -0.35, "HSE06": -0.375}, "equal_relaxation_times": {"r²SCAN": -0.452, "PBEsol": -0.453, "LAK": -0.444, "HSE06": -0.472}}, "transverse_magnetoresistance_at_100_T_nm_percent": {"r²SCAN": 0.027, "PBEsol": 0.027, "LAK": 0.027, "HSE06": 0.028}}, "structure_in_r²SCAN": {"conventional_cell": {"lengths_A": [7.6909, 7.6909, 14.803], "angles_deg": [90.0, 90.0, 90.0]}, "primitive_vectors_A": [[-3.8454, 3.8454, 7.4015], [3.8454, -3.8454, 7.4015], [3.8454, 3.8454, -7.4015]], "fractional_sites": [["Ca", 0.0, 0.0, 0.0], ["Ca", 0.5, 0.5, 0.0], ["Ca", 0.8186, 0.3186, 0.8585], ["Ca", 0.4601, 0.9601, 0.1415], ["Ca", 0.3186, 0.4601, 0.5], ["Ca", 0.9601, 0.8186, 0.5], ["Ca", 0.0399, 0.1814, 0.5], ["Ca", 0.6814, 0.5399, 0.5], ["Ca", 0.5399, 0.0399, 0.8585], ["Ca", 0.1814, 0.6814, 0.1415], ["Ge", 0.25, 0.25, 0.0], ["Ge", 0.75, 0.75, 0.0], ["Ge", 0.8826, 0.3826, 0.2653], ["Ge", 0.1174, 0.6174, 0.7347], ["Ge", 0.3826, 0.1174, 0.5], ["Ge", 0.6174, 0.8826, 0.5]]}, "notes_on_the_results": {"doubts": ["In r²SCAN the search found a spin-polarised state 0.2 meV an atom lower, with next to no net moment on any atom. It wasn't taken, so the values are those of the state without spin. r²SCAN tends to overstate metals' magnetism, so the real crystal may have no such state.", "In r²SCAN, LAK, HSE06 and r²SCAN with spin–orbit coupling its Fermi surface is small, so a slight shift of its bands or slight doping could change these values greatly.", "For a field along at least one axis, the Hall coefficient's sign depends on the scattering.", "In r²SCAN its bands' parts of the mean Hall coefficient for equal paths nearly cancel, so unequal scattering could change even its sign."]}, "run_times": ["r²SCAN relaxation of the crystal, with a search for lower electronic states, in our DFT code (16 atoms): 1,130 s on 32 vCPUs (AMD EPYC).", "r²SCAN Fermi sheets at 295 K, with their orbits in a magnetic field, in our DFT code (16 atoms): 346 s on 16 vCPUs (AMD EPYC).", "r²SCAN Fermi sheets at 0 K, with their orbits in a magnetic field, in our DFT code, 2 runs (16 atoms): 92 to 145 s each on 16 vCPUs (Intel Xeon).", "PBEsol Fermi sheets at 295 K, with their orbits in a magnetic field, in our DFT code, in which at least one calculation stopped for want of memory: 154 s on 16 vCPUs (Intel Xeon).", "PBEsol Fermi sheets at 295 K, with their orbits in a magnetic field, in our DFT code (16 atoms): 93 s on 16 vCPUs (Intel Xeon).", "PBEsol Fermi sheets at 0 K, with their orbits in a magnetic field, in our DFT code (16 atoms): 74 s on 16 vCPUs (Intel Xeon).", "LAK Fermi sheets at 295 K, with their orbits in a magnetic field, in our DFT code (16 atoms): 699 s on 16 vCPUs (Intel Xeon).", "LAK Fermi sheets at 0 K, with their orbits in a magnetic field, in our DFT code (16 atoms): 56 s on 16 vCPUs (AMD EPYC).", "HSE06 Fermi sheets at 295 K, with their orbits in a magnetic field, in our DFT code (16 atoms): 741 s on 16 vCPUs (Intel Xeon).", "HSE06 Fermi sheets at 0 K, with their orbits in a magnetic field, in our DFT code (16 atoms): 145 s on 16 vCPUs (Intel Xeon).", "r²SCAN with spin–orbit coupling Fermi sheets at 295 K, with their orbits in a magnetic field, in our DFT code (16 atoms): 310 s on 16 vCPUs (AMD EPYC).", "r²SCAN with spin–orbit coupling Fermi sheets at 0 K, with their orbits in a magnetic field, in our DFT code (16 atoms): 230 s on 16 vCPUs (Intel Xeon).", "PBEsol Fermi sheets at 295 K, for the sum over their triangles, in our DFT code (16 atoms): 158 s on 16 vCPUs (AMD EPYC)."]}